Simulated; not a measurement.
{"formula": "Sc2CuZn", "space_group": "P4/mmm", "property": "plasma frequency and Fermi velocity", "method": {"name": "r²SCAN", "program": "The DFT code and BoltzTraP2 26.3.1", "known_error": "In our tests on 28 metals, its plasma frequencies missed the measured ones by 13% in the median and were mostly too high, most of all in the magnets Fe and FeSn, at 1.7 and 2.6 times the measured."}, "notes": ["BoltzTraP2 interpolated the bands from 660 irreducible k-points. The sums over the Fermi surface are at 300 K, without spin–orbit coupling. The plasma frequency is Drude's, unscreened. All electrons are taken to have one mean free path λ, which isn't calculated. Correlations that make electrons heavier are left out."], "structure": {"cell": {"a": 3.281, "c": 6.579}, "sites": [["Sc", "2g", 0, 0, 0.2409], ["Cu", "1c", 0.5, 0.5, 0], ["Zn", "1d", 0.5, 0.5, 0.5]], "relaxed_in": "r²SCAN", "starting_structure": "a calculated one from the Alexandria database"}, "values": {"plasma_frequency_eV": 4.65, "rms_fermi_velocity_1e5_m_per_s": 4.73, "resistivity_times_mean_free_path_1e-16_ohm_m2": 11.1, "lowest_plasma_frequency_eV": 4.16, "highest_plasma_frequency_eV": 4.87, "resistivity_times_mean_free_path_along_best_axis_1e-16_ohm_m2": 10.2, "resistivity_times_mean_free_path_along_worst_axis_1e-16_ohm_m2": 13.2}, "ground_state": {"method": "r²SCAN", "program": "dft", "energy_above_hull_meV_per_atom": 3, "magnetic_order": "none"}, "notes_on_the_results": {"notes": ["The plasma frequency is 4.87 eV in the ab plane and 4.16 along c, with a root mean square of 4.65. On their own k-mesh, these sums have 0.66 states per eV and atom at the Fermi level.", "The resistivity times λ is 10.2 × 10⁻¹⁶ Ω m² in the ab plane and 13.2 along c, with a harmonic mean of 11.1."]}, "run_times": {"this_property": ["r²SCAN single point with band energies, 5 runs (4 atoms, 576 k-points): from 10 s (bands at 108 k-points) to 17 s (bands at 660 k-points) on 4 vCPUs (AMD EPYC), summing to 68 s.", "BoltzTraP2, band interpolation and Boltzmann transport, 3 runs (4 atoms, 4 bands): from 7 s (256 irreducible k-points) to 11 s (660 irreducible k-points) on 4 vCPUs (AMD EPYC), summing to 26 s.", "Together these used 6.3 vCPU-minutes."]}}